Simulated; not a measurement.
{"formula": "Ta2AuC", "space_group": "R-3m", "property": "optical response and colour of a metal", "method": {"name": "r²SCAN", "program": "dft", "known_error": "In our tests on 21 metals, its reflectance near 633 nm missed the measured one by 4 percentage points in the median, but by 19 to 28 in copper, TiN and AuAl₂, and in an earlier test by 38 in VN."}, "notes": ["The spectrum is that of independent particles, without local fields or spin–orbit coupling. The free electrons' damping isn't calculated, but taken as 0.1 eV. The transitions between bands are smeared by 0.1 eV, and their lifetimes, which would smooth peaks and dips, are left out.", "A reflectance is a flat surface's at normal incidence, and the colour is that of its mirror reflection in daylight. They and ε are means over polarisations. The film is free-standing and has that mean ε, and the sunlight is AM1.5G. The sphere is far smaller than the wavelength, and a value for a range is a mean over photon energy. The dip is the lowest clear local minimum from 390 to 750 nm, and its place is only rough.", "r²SCAN puts the filled d bands of Au too high, so any transitions from them begin too low, in a true metal by some tenths of an eV.", "The lowest plasmon is taken as the first energy at which ε₁ rises through zero with an ε₂ under 2, or under 5 if that zero is sharp. The strongest peak of energy loss can lie far higher. Over 8 eV ε₁ often grazes zero, so the plasmon can be many eV wide, and another zero could have counted. Its energy hasn't been tested against measurement."], "values": {"unscreened_plasma_energy_of_free_electrons_eV": 5.57, "least_unscreened_plasma_energy_over_polarisations_eV": 4.34, "polarisation_of_plasmon_and_onset": "across c", "lowest_plasmon_eV": 18.35, "interband_onset_eV": null, "reflectance_percent": {"450 nm": 44, "550 nm": 51, "633 nm": 55, "650 nm": 55}, "permittivity_at_633_nm": {"ε1": -0.79, "ε2": 21}, "dip_in_reflectance": {"wavelength_nm": 430, "reflectance_percent": 42}, "interband_ε2": {"0.5 eV": 18, "0.75 eV": 22, "1 eV": 24, "1.25 eV": 22, "1.5 eV": 23, "2 eV": 20, "3 eV": 16, "5 eV": 9.5}, "plasmonic_quality_−ε1/ε2_at_633_nm": 0.04, "colour_CIELAB": {"L*": 77, "a*": 1, "b*": 7, "C*": 7}, "sunlight_absorbed_by_an_opaque_piece_percent": 44, "daylight_through_a_10_nm_film_percent": 26, "width_of_hyperbolic_range_eV": 0.0, "absorption_of_a_small_sphere_in_water_um2_per_um3": {"400 to 700 nm": 14, "700 to 1350 nm": 5.3}, "mean_interband_ε2_from_800_to_2500_nm": 22}, "structure": {"cell": {"a": 3.137, "c": 20.782}, "sites": [["Ta", "6c", 0, 0, 0.2241], ["Au", "3a", 0, 0, 0], ["C", "3b", 0, 0, 0.5]], "relaxed_in": "r²SCAN", "starting_structure": "a calculated one from the Alexandria database"}, "ground_state": {"method": "r²SCAN", "program": "dft", "energy_above_hull_meV_per_atom": 40, "magnetic_order": "none"}, "notes_on_the_results": {"notes": ["The free electrons' plasma energy is 5.57 eV (6.1 across c and 4.3 along c). The plasmon is given for light polarised across c, where the crystal conducts best. That polarisation's ε₁ first rises through zero at 2.72 eV, but with an ε₂ of 13 that is too damped to count as a plasmon. The lowest zero that is sharp, or has little loss, is the plasmon at 18.35 eV.", "Up to 8 eV, the mean ε₂ of the transitions between bands has local peaks of 24 at 1.0 eV and 20 at 3.2 eV. For light polarised across c, the ε₂ of the transitions between bands is already over 1 at 0.3 eV, the lowest energy that is looked at, so no onset is given. A clear window, in which it stays under 1 just above the plasmon, is looked for only where the plasmon lies under 5 eV.", "At 633 nm, by axis, ε is −2.4 + 22i across c and 2.5 + 19i along c. Depending on the polarisation, it reflects 57% across c and 51% along c, a contrast of 7 points by the unrounded values.", "Between 0.5 and 5 eV, a small sphere of it in water absorbs with its most prominent peak at 2.77 eV, where its cross-section for each volume is 18 μm² per μm³ and ε is 0.78 + 12i for the polarisation that absorbs most. By 5 eV that cross-section has risen further, to 38. The sphere's plasmon needs ε₁ near −3.5 and a small ε₂.", "From 0.87 eV to 2.72 eV, ε₁ is negative for one polarisation and positive for another, and that is the widest of several such stretches. But to count as hyperbolic it has to be larger in size than ε₂ in both, and no such range is 0.05 eV wide. Within that stretch it comes nearest at 1.06 eV, where ε is −10 + 31i across c and 5.4 + 16i along c."]}, "run_times": {"this_property": ["r²SCAN single point with independent-particle optics (4 atoms, 1,323 k-points, 55 bands, k·p interpolation between the k-points): 36 s on 4 vCPUs (AMD EPYC)."]}}